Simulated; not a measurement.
{"material": "amorphous Si₀.₆Hf₀.₄O₂ on monolayer WS₂", "family": "amorphous insulators on monolayer channels", "design": {"channel": "WS2", "host": "Si", "guest": "Hf", "share": 0.4, "nitrogen": 0}, "what": "one periodic stack of amorphous Si₀.₆Hf₀.₄O₂ and monolayer WS₂, with two interfaces", "formula": "Hf16W12H8O84S24Si24", "method": "A stack is periodic, with one perfect trigonal prismatic sheet of 12 formula units between the two faces of a film of the insulator. The film was melted and quenched alone by the learned potential PET-MAD, with every mass set to 25 u, and four hydrogens on each face, which extra anions balance (two H₂O in an oxide). Restraints kept it within 21 Å, the anions apart, and each hydrogen on an anion near its face. That potential, with D3's dispersion, laid the sheet on the film and set the stack's height. Then r²SCAN+rVV10 relaxed its atoms for up to about eight steps at Γ, and r²SCAN at one other k-point lined up the sheet and the film's middle by the potentials at their atoms. The insulator's edges are medians over 6 cells of the glass alone, which PET-MAD quenched and r²SCAN relaxed. They are from PBE0 with 1/ε∞ of exact exchange, in one snapshot of PET-MAD's zero-point and 300 K vibrations. The sheet is cut from the 2H crystal, as r²SCAN+rVV10 relaxes that. Its edges are the free sheet's in HSE06, each moved as spin–orbit coupling moves r²SCAN's. The code is our DFT code, but for the crystal, the spin–orbit shifts and the glass's ε∞, which are VASP's.", "check_against_measurements": {"summary": "This method failed its check, against 20 barriers for holes by photoemission on MoS₂ and WS₂ of one or more layers. A change of insulator was 1.31 eV off (root mean square), where 0.5 was allowed and predicting no change gives 1.28. The values were 1.0 eV off, and the worst, one each of TiO₂ and ZnO, 2.5 eV. Three changes of channel on silica were 0.95 eV off, against 0.57. Six conduction edges by internal photoemission were from 0.4 eV too low to 1.4 eV too high. These figures are from before hydrogen was tethered to the anions in the melt. The channel's gap, which the barrier for electrons subtracts, is unchecked, as are the density, the permittivity and the bonds.", "properties": {}}, "caveats": ["The barriers rest on the dipoles of the film's faces, which the potential and the assumed amount of hydrogen set, and the standard errors leave that out. The potential feels no long-range field, and nothing keeps a film unpolarised. So a stack's barriers are for the film's middle, between faces whose own can differ by 2 eV. An insulator that is grown on a sheet may meet it quite differently, and its screening of the sheet's gap isn't included.", "A stack has a gap if r²SCAN gives it over 0.3 eV at its one k-point. The others are averaged in, and the mean is unsound if they are the majority.", "By our own rule, a cell is partly crystallised if its cations' strongest Bragg peak is over half a perfect crystal's. Glassy ones have 0.15 to 0.4 of it, and some lie between.", "The hybrid's gaps of these glasses can miss those of real films by about 2 eV either way. Silica's is 9.9 eV against a measured 8.9 (Afanas'ev and Stesmans, 2000).", "The quick quench leaves defects in some films, such as molecules of water, or silicon with under four anions."], "against_photoemission": "This very pair wasn't compared. In the check's SiO₂ on monolayer WS₂, the barrier for holes is 0.97 eV above one group's measured value. In the check's SiO₂ on multilayer WS₂, the insulator's conduction edge over the channel's valence edge is 0.59 eV above one group's measured value, and the barrier for holes is 0.85 eV above one group's measured value. This design may miss by another amount.", "this_stack": {"electron_barrier_ev": 2.337, "hole_barrier_ev": 3.553, "r2scan_gap_at_one_k_point_ev": 2.478}, "mean_of_all_stacks": {"electron_barrier_ev": 1.982, "hole_barrier_ev": 3.908, "percent_with_a_gap": 100.0}, "partly_crystallised": false, "strongest_bragg_peak_of_the_cations": 0.19, "closest_pair_across_without_hydrogen": {"atoms": "S–O", "angstrom": 2.91}, "hydrogens_on_no_anion": 0, "oxygens_with_two_or_more_hydrogens": 1, "silicons_with_under_four_anions": 0, "quench_ps": 13.8, "structure_from_learned_potential": {"lattice_angstrom": [[10.97, 0.0, 0.0], [-5.485, 9.5, 0.0], [0.0, 0.0, 26.776]], "sites_fractional": [["W", 0.1659, 0.6955, 0.0544], ["S", 0.8322, 0.3616, 0.9949], ["S", 0.8323, 0.3634, 0.1099], ["W", 0.3323, 0.0286, 0.0544], ["S", 0.9998, 0.6966, 0.9957], ["S", 0.9978, 0.6949, 0.1118], ["W", 0.1651, 0.1947, 0.0546], ["S", 0.8305, 0.8613, 0.9976], ["S", 0.8321, 0.8617, 0.1132], ["W", 0.3323, 0.5282, 0.0547], ["S", 0.9983, 0.194, 0.9961], ["S", 0.9981, 0.1962, 0.1128], ["W", 0.4985, 0.8611, 0.0547], ["S", 0.1661, 0.529, 0.996], ["S", 0.1642, 0.5279, 0.1127], ["W", 0.4983, 0.3612, 0.0545], ["S", 0.165, 0.0281, 0.9961], ["S", 0.1654, 0.0284, 0.113], ["W", 0.6638, 0.6935, 0.0551], ["S", 0.3317, 0.3615, 0.9962], ["S", 0.3319, 0.3614, 0.113], ["W", 0.8314, 0.0287, 0.0549], ["S", 0.4986, 0.6945, 0.9964], ["S", 0.4979, 0.6947, 0.1137], ["W", 0.6648, 0.1943, 0.0535], ["S", 0.3322, 0.8616, 0.9962], ["S", 0.3318, 0.8621, 0.1129], ["W", 0.8317, 0.5291, 0.053], ["S", 0.4984, 0.195, 0.9957], ["S", 0.5004, 0.1952, 0.1127], ["W", 0.9991, 0.8623, 0.0546], ["S", 0.6638, 0.5285, 0.9959], ["S", 0.6666, 0.5272, 0.1127], ["W", 0.999, 0.3615, 0.0537], ["S", 0.6652, 0.0272, 0.9959], ["S", 0.6649, 0.0294, 0.1127], ["Hf", 0.1765, 0.1059, 0.7292], ["O", 0.0846, 0.2829, 0.5935], ["O", 0.2189, 0.2741, 0.7733], ["O", 0.5102, 0.808, 0.8301], ["O", 0.881, 0.6864, 0.8138], ["Hf", 0.5183, 0.8443, 0.3725], ["O", 0.5951, 0.3131, 0.7764], ["O", 0.9355, 0.7263, 0.4648], ["O", 0.2381, 0.3098, 0.4319], ["O", 0.456, 0.4178, 0.7262], ["Si", 0.1452, 0.2164, 0.4776], ["Hf", 0.785, 0.9059, 0.301], ["O", 0.1814, 0.0139, 0.6541], ["Hf", 0.4715, 0.3179, 0.5179], ["O", 0.6321, 0.7398, 0.6763], ["Si", 0.4577, 0.8807, 0.788], ["O", 0.7151, 0.1744, 0.743], ["O", 0.2591, 0.2516, 0.5236], ["Si", 0.8246, 0.206, 0.2527], ["Si", 0.4534, 0.9425, 0.475], ["O", 0.7975, 0.5511, 0.8902], ["O", 0.6552, 0.6815, 0.8609], ["Si", 0.8598, 0.5791, 0.435], ["O", 0.2583, 0.4993, 0.7269], ["O", 0.186, 0.957, 0.3258], ["Hf", 0.4592, 0.5915, 0.2838], ["O", 0.841, 0.0884, 0.5622], ["O", 0.935, 0.8623, 0.2799], ["O", 0.2751, 0.7367, 0.2361], ["O", 0.4491, 0.9953, 0.6092], ["O", 0.9112, 0.3658, 0.5527], ["Si", 0.3395, 0.4325, 0.7595], ["O", 0.3689, 0.1405, 0.7305], ["O", 0.104, 0.7664, 0.6994], ["O", 0.9306, 0.3033, 0.3776], ["O", 0.0168, 0.0877, 0.3258], ["O", 0.5838, 0.5189, 0.5262], ["O", 0.7734, 0.8934, 0.4787], ["Hf", 0.0813, 0.8249, 0.6266], ["Si", 0.7689, 0.1946, 0.3593], ["O", 0.2765, 0.3857, 0.3387], ["O", 0.6069, 0.0256, 0.5009], ["Si", 0.5669, 0.7006, 0.8163], ["O", 0.8832, 0.7539, 0.6538], ["O", 0.067, 0.9544, 0.5677], ["Si", 0.9613, 0.2481, 0.5512], ["Hf", 0.1321, 0.5459, 0.2493], ["Si", 0.7934, 0.1529, 0.6964], ["O", 0.1203, 0.5495, 0.6624], ["O", 0.4208, 0.0398, 0.4387], ["Hf", 0.1459, 0.2712, 0.2852], ["Si", 0.6116, 0.5997, 0.3773], ["Si", 0.8098, 0.4242, 0.5342], ["O", 0.1981, 0.0093, 0.8041], ["O", 0.9592, 0.2625, 0.7021], ["O", 0.9994, 0.3086, 0.2536], ["O", 0.4508, 0.8189, 0.4406], ["O", 0.5812, 0.3043, 0.6753], ["Hf", 0.6771, 0.914, 0.5369], ["O", 0.4227, 0.9359, 0.3413], ["Si", 0.2945, 0.4445, 0.3959], ["Si", 0.8079, 0.6917, 0.8665], ["O", 0.7266, 0.571, 0.4047], ["Hf", 0.9316, 0.7314, 0.7404], ["O", 0.3997, 0.0584, 0.2626], ["Si", 0.6558, 0.8498, 0.7205], ["Si", 0.0409, 0.4752, 0.3762], ["O", 0.0536, 0.5216, 0.8717], ["O", 0.2921, 0.7866, 0.7791], ["O", 0.2109, 0.768, 0.5978], ["O", 0.9228, 0.8425, 0.8905], ["Si", 0.3583, 0.0299, 0.3217], ["O", 0.4312, 0.549, 0.8023], ["O", 0.9683, 0.5239, 0.2108], ["O", 0.7618, 0.2405, 0.3023], ["Hf", 0.1248, 0.3768, 0.665], ["O", 0.4627, 0.5458, 0.409], ["O", 0.6809, 0.7811, 0.771], ["Si", 0.7148, 0.6529, 0.668], ["Hf", 0.1993, 0.1532, 0.6], ["O", 0.7709, 0.7742, 0.5589], ["O", 0.673, 0.7703, 0.3659], ["O", 0.7375, 0.5893, 0.7189], ["O", 0.2724, 0.4645, 0.2456], ["O", 0.5223, 0.8699, 0.7334], ["Hf", 0.1649, 0.6371, 0.7304], ["Hf", 0.5744, 0.1938, 0.6179], ["O", 0.6244, 0.7644, 0.2619], ["O", 0.5055, 0.2983, 0.4474], ["O", 0.4017, 0.2169, 0.587], ["O", 0.0336, 0.2623, 0.497], ["O", 0.3354, 0.8892, 0.5182], ["O", 0.7634, 0.2856, 0.8334], ["O", 0.809, 0.4498, 0.4753], ["O", 0.186, 0.5047, 0.4044], ["Si", 0.3685, 0.8542, 0.5749], ["Si", 0.5026, 0.2982, 0.7264], ["Si", 0.6459, 0.201, 0.7914], ["O", 0.7338, 0.1747, 0.6445], ["Hf", 0.8899, 0.493, 0.8366], ["Hf", 0.9362, 0.8803, 0.5016], ["O", 0.0818, 0.5278, 0.3192], ["O", 0.6368, 0.5515, 0.621], ["O", 0.6634, 0.2169, 0.3952], ["O", 0.7608, 0.2412, 0.2044], ["Si", 0.0819, 0.9971, 0.2967], ["O", 0.5145, 0.0435, 0.806], ["O", 0.8364, 0.5695, 0.562], ["O", 0.6472, 0.3042, 0.55], ["O", 0.72, 0.0249, 0.3565], ["O", 0.2102, 0.2465, 0.668], ["O", 0.5662, 0.5237, 0.3232], ["O", 0.7991, 0.0495, 0.2534], ["O", 0.3985, 0.6753, 0.3327], ["O", 0.9938, 0.9318, 0.7409], ["O", 0.7812, 0.9996, 0.7019], ["O", 0.4797, 0.7973, 0.568], ["O", 0.4234, 0.1719, 0.3565], ["Si", 0.5057, 0.1866, 0.4086], ["O", 0.1791, 0.1237, 0.2559], ["O", 0.9685, 0.5597, 0.3996], ["Si", 0.7068, 0.6078, 0.5666], ["O", 0.0726, 0.0525, 0.4663], ["O", 0.9858, 0.5615, 0.7666], ["H", 0.3503, 0.0972, 0.2447], ["H", 0.967, 0.6024, 0.1953], ["H", 0.3312, 0.8373, 0.2398], ["H", 0.8058, 0.3428, 0.2001], ["H", 0.1352, 0.9839, 0.8323], ["H", 0.0942, 0.5367, 0.9044], ["H", 0.8953, 0.873, 0.9202], ["H", 0.2922, 0.0381, 0.8154]]}, "structure_after_r2scan": {"lattice_angstrom": [[10.97, 0.0, 0.0], [-5.485, 9.5, 0.0], [0.0, 0.0, 26.776]], "sites_fractional": [["W", 0.1553, 0.7291, 0.0543], ["S", 0.822, 0.3956, 0.9947], ["S", 0.8207, 0.3968, 0.1109], ["W", 0.3216, 0.0623, 0.0539], ["S", 0.9898, 0.7297, 0.9954], ["S", 0.9878, 0.7285, 0.1126], ["W", 0.1548, 0.2288, 0.0541], ["S", 0.8213, 0.8964, 0.9962], ["S", 0.8215, 0.8958, 0.1128], ["W", 0.3226, 0.5622, 0.0539], ["S", 0.9881, 0.2288, 0.9954], ["S", 0.9883, 0.2294, 0.1129], ["W", 0.4883, 0.8952, 0.0538], ["S", 0.1555, 0.5626, 0.9956], ["S", 0.1559, 0.5616, 0.1125], ["W", 0.4885, 0.3955, 0.0537], ["S", 0.1547, 0.0622, 0.9953], ["S", 0.1553, 0.0624, 0.1128], ["W", 0.6543, 0.7286, 0.0542], ["S", 0.3214, 0.3951, 0.9952], ["S", 0.3223, 0.3953, 0.1125], ["W", 0.8213, 0.063, 0.0543], ["S", 0.4885, 0.7287, 0.9952], ["S", 0.4882, 0.7288, 0.1129], ["W", 0.6547, 0.2285, 0.0534], ["S", 0.3214, 0.8953, 0.9954], ["S", 0.3221, 0.8961, 0.1127], ["W", 0.8217, 0.563, 0.0531], ["S", 0.4879, 0.2286, 0.995], ["S", 0.4889, 0.229, 0.1124], ["W", 0.9888, 0.8958, 0.0542], ["S", 0.6545, 0.5629, 0.995], ["S", 0.6552, 0.562, 0.1123], ["W", 0.9882, 0.3954, 0.0539], ["S", 0.6549, 0.0617, 0.9951], ["S", 0.6538, 0.062, 0.1123], ["Hf", 0.1751, 0.0925, 0.7293], ["O", 0.0871, 0.2725, 0.5932], ["O", 0.2179, 0.2609, 0.7735], ["O", 0.5088, 0.7944, 0.8303], ["O", 0.8821, 0.6757, 0.8147], ["Hf", 0.5261, 0.8386, 0.3723], ["O", 0.5943, 0.2993, 0.7768], ["O", 0.9362, 0.7162, 0.4659], ["O", 0.2431, 0.3004, 0.4316], ["O", 0.4553, 0.4042, 0.7267], ["Si", 0.1482, 0.2075, 0.477], ["Hf", 0.7945, 0.9028, 0.3014], ["O", 0.1811, 0.0021, 0.6544], ["Hf", 0.4729, 0.3053, 0.5182], ["O", 0.6309, 0.726, 0.6766], ["Si", 0.4576, 0.8682, 0.7883], ["O", 0.7182, 0.1651, 0.743], ["O", 0.2606, 0.2395, 0.5234], ["Si", 0.8325, 0.2028, 0.2529], ["Si", 0.455, 0.9323, 0.4748], ["O", 0.7986, 0.5399, 0.8906], ["O", 0.6536, 0.6675, 0.8611], ["Si", 0.863, 0.5695, 0.4356], ["O", 0.2585, 0.4872, 0.7272], ["O", 0.1958, 0.9523, 0.3239], ["Hf", 0.4671, 0.5881, 0.2831], ["O", 0.845, 0.0777, 0.5611], ["O", 0.9432, 0.8585, 0.2792], ["O", 0.2836, 0.734, 0.2384], ["O", 0.4479, 0.9812, 0.6095], ["O", 0.9128, 0.3549, 0.5529], ["Si", 0.3386, 0.4193, 0.7598], ["O", 0.3672, 0.1265, 0.7315], ["O", 0.1047, 0.7552, 0.6995], ["O", 0.9373, 0.2976, 0.3774], ["O", 0.0275, 0.0845, 0.3249], ["O", 0.5844, 0.506, 0.5268], ["O", 0.7729, 0.8813, 0.479], ["Hf", 0.0805, 0.813, 0.6271], ["Si", 0.7756, 0.1883, 0.3593], ["O", 0.2821, 0.3787, 0.3382], ["O", 0.6074, 0.0152, 0.5018], ["Si", 0.5654, 0.6868, 0.8165], ["O", 0.8821, 0.7404, 0.6536], ["O", 0.0673, 0.9437, 0.568], ["Si", 0.9645, 0.2384, 0.5507], ["Hf", 0.139, 0.5441, 0.2505], ["Si", 0.794, 0.1407, 0.6961], ["O", 0.1218, 0.5385, 0.6624], ["O", 0.4245, 0.0309, 0.4385], ["Hf", 0.155, 0.2673, 0.2834], ["Si", 0.6177, 0.5929, 0.377], ["Si", 0.8106, 0.4126, 0.5346], ["O", 0.1914, 0.9929, 0.8049], ["O", 0.9606, 0.2493, 0.7004], ["O", 0.0068, 0.3065, 0.2554], ["O", 0.4558, 0.8109, 0.4401], ["O", 0.5792, 0.2892, 0.6758], ["Hf", 0.6778, 0.903, 0.537], ["O", 0.4328, 0.9323, 0.341], ["Si", 0.3001, 0.436, 0.3955], ["Si", 0.8067, 0.6796, 0.8672], ["O", 0.7311, 0.561, 0.4042], ["Hf", 0.9317, 0.7184, 0.7411], ["O", 0.414, 0.0581, 0.2623], ["Si", 0.6549, 0.8365, 0.7208], ["Si", 0.048, 0.4695, 0.3768], ["O", 0.0568, 0.5114, 0.8706], ["O", 0.2916, 0.7752, 0.7794], ["O", 0.2084, 0.7556, 0.5968], ["O", 0.9182, 0.8312, 0.8915], ["Si", 0.3683, 0.0262, 0.321], ["O", 0.43, 0.5347, 0.8029], ["O", 0.9752, 0.5247, 0.2127], ["O", 0.7655, 0.2332, 0.3024], ["Hf", 0.1275, 0.3667, 0.6643], ["O", 0.4683, 0.5372, 0.4087], ["O", 0.6796, 0.7676, 0.7713], ["Si", 0.7145, 0.6397, 0.6686], ["Hf", 0.1998, 0.1414, 0.6002], ["O", 0.771, 0.7623, 0.5594], ["O", 0.6811, 0.7642, 0.3664], ["O", 0.7373, 0.5765, 0.7195], ["O", 0.2787, 0.4617, 0.2453], ["O", 0.5214, 0.8565, 0.7337], ["Hf", 0.1647, 0.6254, 0.7305], ["Hf", 0.5728, 0.1801, 0.6181], ["O", 0.632, 0.7627, 0.2628], ["O", 0.5112, 0.2894, 0.448], ["O", 0.4019, 0.2037, 0.5872], ["O", 0.0381, 0.2555, 0.4965], ["O", 0.3359, 0.8789, 0.5177], ["O", 0.7655, 0.2751, 0.8336], ["O", 0.8109, 0.44, 0.4758], ["O", 0.1925, 0.4968, 0.4048], ["Si", 0.367, 0.8413, 0.5743], ["Si", 0.5013, 0.2841, 0.7271], ["Si", 0.648, 0.1893, 0.7917], ["O", 0.7327, 0.1612, 0.6442], ["Hf", 0.8911, 0.4824, 0.8373], ["Hf", 0.9372, 0.8708, 0.5019], ["O", 0.0902, 0.5268, 0.3204], ["O", 0.6361, 0.5386, 0.6214], ["O", 0.6695, 0.2078, 0.396], ["O", 0.7745, 0.242, 0.2039], ["Si", 0.0911, 0.9932, 0.2953], ["O", 0.5175, 0.0315, 0.8061], ["O", 0.8367, 0.5573, 0.5628], ["O", 0.6481, 0.292, 0.5504], ["O", 0.7296, 0.0193, 0.3566], ["O", 0.2115, 0.235, 0.6682], ["O", 0.5724, 0.5189, 0.3226], ["O", 0.8086, 0.0467, 0.2538], ["O", 0.4069, 0.6692, 0.3331], ["O", 0.9913, 0.9177, 0.74], ["O", 0.7794, 0.9863, 0.7019], ["O", 0.4783, 0.7846, 0.5672], ["O", 0.4312, 0.1666, 0.3566], ["Si", 0.5117, 0.1783, 0.4087], ["O", 0.1876, 0.1191, 0.2543], ["O", 0.9751, 0.5525, 0.4013], ["Si", 0.7073, 0.5959, 0.5671], ["O", 0.0721, 0.0427, 0.4663], ["O", 0.9864, 0.5509, 0.767], ["H", 0.3653, 0.0963, 0.2437], ["H", 0.9637, 0.6019, 0.2018], ["H", 0.3437, 0.8347, 0.2401], ["H", 0.8195, 0.3441, 0.2007], ["H", 0.1279, 0.9697, 0.8329], ["H", 0.1029, 0.5335, 0.9025], ["H", 0.8841, 0.8724, 0.9156], ["H", 0.2847, 0.0207, 0.8169]]}, "definitions": "The barrier for holes is the channel's valence edge less the insulator's, and that for electrons is the insulator's conduction edge less the channel's. By our own rule, the glass's valence edge passes over one filled level for every 20 anions, which in oxides usually puts it 0.2 to 0.7 eV under the highest, and with nitrogen can put it further. Its conduction edge passes over up to as many empty levels that are spread over fewer than ten atoms.", "run_times": ["r²SCAN and HSE06 on the channel in our DFT code, 2 runs (3 to 12 atoms): 22 to 28 s each on 16 vCPUs (AMD EPYC, Intel Xeon).", "melt, quench and vibrations of the glass with PET-MAD, 6 runs (105 atoms): 2,410 to 2,754 s each on 4 vCPUs (AMD EPYC).", "r²SCAN relaxation of the glass in our DFT code, 6 runs (105 atoms): 123 to 707 s each on 16 vCPUs (AMD EPYC, Intel Xeon).", "levels of the glass in our DFT code, once with HSE06 and twice with dielectric-dependent PBE0, 6 runs (105 atoms): 325 to 522 s each on 16 vCPUs (AMD EPYC).", "melt and quench of the film with PET-MAD, 16 runs (132 atoms): 745 to 2,670 s each on 4 vCPUs (AMD EPYC, Intel Xeon).", "relaxation of the sheet on the film with PET-MAD and D3, 16 runs (168 atoms): 366 to 956 s each on 4 vCPUs (AMD EPYC, Intel Xeon).", "r²SCAN+rVV10 relaxation of the stack in our DFT code, 16 runs (168 atoms): 78 to 329 s each on 16 vCPUs (AMD EPYC, Intel Xeon)."]}